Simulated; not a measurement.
{"formula": "ZnGa8Al5", "space_group": "I-4", "property": "plasma frequency and Fermi velocity", "method": {"name": "r²SCAN", "program": "The DFT code and BoltzTraP2 26.3.1", "known_error": "In our tests on 28 metals, its plasma frequencies missed the measured ones by 13% in the median and were mostly too high, most of all in the magnets Fe and FeSn, at 1.7 and 2.6 times the measured."}, "notes": ["BoltzTraP2 interpolated the bands from 2296 irreducible k-points. The sums over the Fermi surface are at 300 K, without spin–orbit coupling. The plasma frequency is Drude's, unscreened. All electrons are taken to have one mean free path λ, which isn't calculated. Correlations that make electrons heavier are left out."], "caution": "The crystal's structure or ground state is in some doubt; see the notes after the results.", "structure": {"cell": {"a": 8.559, "c": 6.955}, "sites": [["Zn", "2a", 0, 0, 0], ["Ga", "8g", 0.0585, 0.1542, 0.3214], ["Ga", "8g", 0.1752, 0.3386, 0.0094], ["Al", "2c", 0, 0.5, 0.25], ["Al", "8g", 0.1512, 0.3932, 0.6271]], "relaxed_in": "r²SCAN", "starting_structure": "a calculated one from the Alexandria database"}, "values": {"plasma_frequency_eV": 5.33, "rms_fermi_velocity_1e5_m_per_s": 7.42, "resistivity_times_mean_free_path_1e-16_ohm_m2": 13.8, "lowest_plasma_frequency_eV": 5.23, "highest_plasma_frequency_eV": 5.52, "resistivity_times_mean_free_path_along_best_axis_1e-16_ohm_m2": 13.1, "resistivity_times_mean_free_path_along_worst_axis_1e-16_ohm_m2": 14.2}, "ground_state": {"method": "r²SCAN", "program": "dft", "energy_above_hull_meV_per_atom": 125, "magnetic_order": "none"}, "notes_on_the_results": {"notes": ["The plasma frequency is 5.23 eV in the ab plane and 5.52 along c, with a root mean square of 5.33. On their own k-mesh, these sums have 0.36 states per eV and atom at the Fermi level.", "The resistivity times λ is 14.2 × 10⁻¹⁶ Ω m² in the ab plane and 13.1 along c, with a harmonic mean of 13.8.", "The remaining notes are on the crystal's structure and ground state.", "The crystal's relaxation moved far from the starting structure."]}, "run_times": {"this_property": ["r²SCAN single point with band energies, 10 runs (14 atoms, 192 k-points): from 16 s (bands at 52 k-points) to 70 s (bands at 1,148 k-points) on 16 vCPUs, summing to 6.3 min.", "BoltzTraP2, band interpolation and Boltzmann transport, 5 runs (14 atoms, 8 bands): from 8 s (52 irreducible k-points) to 32 s (2,296 irreducible k-points) on 4 vCPUs (AMD EPYC), summing to 73 s.", "Together these used 1.8 vCPU-hours."]}}